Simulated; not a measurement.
{"formula": "PuZrF6", "space_group": "R-3m", "property": "electric field gradients and quadrupole couplings", "method": {"name": "r²SCAN+U (U = 1 eV on Pu)", "program": "dft", "known_error": "In our tests on 74 crystals, none a known magnet or with a U, 83 quadrupole couplings lay typically 10% from the measured ones, but small ones can be far off, and in four salts with nearly degenerate d orbitals Fe's Mössbauer splittings were mostly 1.6 to 3 times too large."}, "notes": ["The gradients are for atoms at rest. Vzz is the tensor's principal value of largest size. A coupling is the size of eQVzz/h, for the isotope's tabulated quadrupole moment Q (Stone, IAEA, INDC(NDS)-0833, 2021).", "Spin–orbit coupling is left out, which can move the gradients at and beside Pu. In our tests it moved some heavy elements' by next to nothing, and Bi's in Bi₂Se₃ by over half.", "The gradients are those of the magnetic state, whose order, uneven filling of the orbitals or slight distortion can give a site a gradient or an asymmetry that the structure's symmetry forbids. Where it makes a site's atoms differ, the largest is given. An NQR line leaves out the hyperfine field of that order, which would split it.", "The remaining notes are on the crystal's structure and ground state.", "With spin–orbit coupling a gap in r²SCAN+U is usually too narrow, so it needn't be nearer the real one than the gap without.", "r²SCAN+U can choose the wrong magnetic order, or give one to a crystal that really has none."], "caution": "The crystal's structure or ground state is in some doubt; see the notes after the results.", "structure": {"cell": {"a": 6.443, "c": 14.893}, "sites": [["Pu", "3a", 0, 0, 0], ["Zr", "3b", 0, 0, 0.5], ["F", "18h", 0.1488, 0.8512, 0.5783]], "relaxed_in": "r²SCAN+U (U = 1 eV on Pu)", "starting_structure": "a calculated one from the Alexandria database"}, "values": {"sites": {"Pu": {"Vzz_1e21_V_per_m2": null}, "Zr": {"Vzz_1e21_V_per_m2": 0.88, "asymmetry": 0.0, "Vzz_axis": "along c", "isotope": "91Zr", "quadrupole_coupling_size_MHz": 3.76, "highest_NQR_line_MHz": 1.13}, "F": {"Vzz_1e21_V_per_m2": 4.01, "asymmetry": 0.03}}}, "ground_state": {"method": "r²SCAN+U", "program": "dft", "energy_above_hull_meV_per_atom": 162, "magnetic_order": "ferromagnetic"}, "notes_on_the_results": {"notes": ["In 10²¹ V/m², Vzz comes out as +9.5 (asymmetry 0.00) at Pu. That isn't given as a value, since the f shell may be partly filled, and this calculation can't be relied on for which of its orbitals are filled.", "The remaining notes are on the crystal's structure and ground state.", "The crystal's relaxation began in space group Fm-3m with 8 atoms in the primitive cell, and didn't keep that symmetry.", "The ground state's moments on plutonium are the spins alone, without the orbital moments that spin–orbit coupling brings. The real moments on plutonium, and their order, may be quite different, or they may vanish.", "The electrons with a U may settle in several states, and this is the lowest that a search found in this cell. An order of f orbitals can distort a crystal far more here than it really does."]}, "run_times": {"this_property": ["r²SCAN+U single point with electric field gradients (8 atoms, 8×8×8 k-mesh, spin-polarised): 10 s on 16 vCPUs (AMD EPYC)."]}}